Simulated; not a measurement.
{"formula": "BaY2O4", "space_group": "Pnma", "property": "point defect", "of": {"defect": "interstitial H"}, "method": {"name": "DD-RSH-CAM supercell at one k-point, with the atoms relaxed from where r²SCAN left them after a search in PBEsol, and corrected for its size, with r²SCAN's changes of energy in a larger supercell of 168 atoms", "program": "VASP 6.6.1, with our DFT code for the band gap and the permittivities, and pydefect 0.10.1 for the correction", "known_error": "Hydrogen's levels were 0.13 eV from measured ones on average in eight semiconductors, though in wide gaps it came out deep where a shallow state is also seen; those tests had no larger supercell and no relaxation in the hybrid."}, "notes": ["Charges from +1 to −1 were calculated, in a supercell of 84 atoms whose images lie 10.4 Å apart. There, at one mean-value k-point, away from Γ, VASP relaxed 31 defect structures with PBEsol, and then, with r²SCAN, the best at each charge that the defect held. A relaxation stops, often at its first step in the second functional, once it is predicted to gain under 4 meV more in the first or 8 meV in the second, and that gain is counted. One that runs out of steps may have up to 50 meV left. The size correction (after Kumagai and Oba) uses a static permittivity of 17.5 to 18.7 by axis.", "Only its likeliest places were calculated, so a lower one may have been missed. Only the nearest neighbours are listed, so longer bonds may be left out.", "In our tests on nine oxides of Zn, Cd or main-group metals, DD-RSH-CAM's gap was always wider than the measured one, by 0.7 eV on average. So this gap may be too wide, and levels may lie nearer one edge or both than is given.", "The remaining notes are on the crystal's structure and ground state.", "The gap in r²SCAN is typically 20 to 30% too narrow, by our tests."], "caution": "The crystal's structure or ground state is in some doubt; see the notes after the results.", "values": {"host_band_gap_eV": 6.17, "stable_charges": [1, -1], "transition_levels": [{"charges": "+1/-1", "above_valence_band_eV": 4.8, "below_conduction_band_eV": 1.37}]}, "structure": {"cell": {"a": 10.412, "b": 3.455, "c": 12.127}, "sites": [["Ba", "4c", 0.2468, 0.25, 0.1491], ["Y", "4c", 0.0735, 0.25, 0.3889], ["Y", "4c", 0.078, 0.25, 0.8911], ["O", "4c", 0.0709, 0.25, 0.5742], ["O", "4c", 0.2906, 0.25, 0.8405], ["O", "4c", 0.384, 0.25, 0.5183], ["O", "4c", 0.4813, 0.25, 0.283]], "relaxed_in": "r²SCAN", "starting_structure": "a calculated one from the Materials Project"}, "ground_state": {"method": "r²SCAN", "program": "our DFT code", "energy_above_hull_meV_per_atom": 0, "magnetic_order": "none"}, "notes_on_the_results": {"notes": ["VASP then relaxed the perfect cell and three of the defect's structures in DD-RSH-CAM, on the same lattice. The perfect cell's atoms moved by up to 0.04 Å, which gained 0.12 eV, and the defect's structures were given the same moves beforehand. The valence-band top is the perfect cell's highest level, moved by r²SCAN's step from its k-point to the true top. The gap of 6.17 eV is DD-RSH-CAM's by our DFT code on r²SCAN's structure, plus the 0.01 eV by which relaxing widened it at the cell's k-point. DD-RSH-CAM's share of exact exchange falls from 100% at short range to 25% at long range, which is the inverse of the crystal's electronic permittivity, and is half way between at 0.3 Å.", "With r²SCAN, VASP also relaxed the states that are stable or nearly so in a larger supercell, of 168 atoms whose images lie 14.7 Å apart, and corrected them likewise. That changed their energies by −0.03 eV at +1, 0.00 eV at 0 and −0.01 eV at −1. DD-RSH-CAM wasn't run in that cell, and its energies at those charges are given the same changes.", "As the Fermi level rises through the gap, the defect's charge goes from +1 to −1. (+1/−1) lies 4.80 eV above the valence-band top and 1.37 eV below the conduction-band bottom. It takes more than one electron at once (negative U), and there the charge 0 lies 1.28 eV higher.", "Counting from the valence-band top, the study from r²SCAN's energies, in HSE06's gap of 4.8 eV, has (+1/−1) at 3.68 eV. That puts (+1/−1) 1.16 eV below HSE06's conduction-band bottom.", "At a charge of +1, it has 1 O at 0.97 Å. At a charge of −1, it has 3 O at 2.17 to 2.56 Å, 3 Y at 2.27 to 2.44 Å and 1 Ba at 2.29 Å.", "The defect's own relaxation in DD-RSH-CAM gained 0.07 eV at +1, 0.01 eV at 0 and 0.01 eV at −1.", "From H₂ gas at 1000 K and 1 bar, whatever else that would form, H⁺ costs −3.02 eV with the Fermi level at the valence-band top.", "The remaining notes are on the crystal's structure and ground state.", "Learned potentials relaxed some other structures of this formula and put them higher, and DFT didn't calculate them, so one may still be lower."]}, "run_times": {"this_property": ["Our DFT code, r²SCAN DFPT permittivity and Born charges with their ground state (28 atoms, 24 k-points, further k-points of its own for the field's response): 86 s on 4 vCPUs (Intel Xeon 6975P-C).", "Our DFT code, RPA@r²SCAN dielectric matrix at one q-point with its ground state (28 atoms, 3 k-points, 1,820 empty bands, 150 eV screening cutoff): 50 s on 16 vCPUs (AMD EPYC).", "Our DFT code, DD-RSH-CAM single point (28 atoms, 12 k-points): 3.8 min on 16 vCPUs (Intel Xeon).", "Our DFT code, DD-RSH-CAM's screened stand-in single point with band energies (28 atoms, 12 k-points, bands at 4 k-points): 1.9 min on 16 vCPUs (AMD EPYC).", "Our DFT code, r²SCAN single point (28 atoms, 24 k-points): 22 s on 4 vCPUs (Intel Xeon 6975P-C).", "Our DFT code, HSE06 single point with band energies (28 atoms, 12 k-points, bands at 4 k-points): 2.0 min on 16 vCPUs (AMD EPYC).", "Our DFT code, r²SCAN single point with band energies (28 atoms, 48 k-points, bands at 4 k-points): 22 s on 4 vCPUs (Intel Xeon 6975P-C).", "Our DFT code, r²SCAN DFPT Γ-point phonons, permittivity and Born charges with their ground state (28 atoms, 24 k-points, further k-points of its own for the field's response): 56 s on 16 vCPUs (AMD EPYC).", "pydefect, finite-size charge corrections, 35 runs: 2 to 4 s each on 4 vCPUs, summing to 90 s.", "Its runs, timed or not, include those on the perfect crystal, and the semilocal search for the defect's structures."]}}